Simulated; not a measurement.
{"formula": "MnAuAl", "space_group": "P4/mmm", "property": "Mössbauer parameters", "of": {"nucleus": "197Au"}, "method": {"name": "r²SCAN", "program": "dft", "known_error": "Those of linear gold(I) were 11 to 38% too small, and those of square-planar gold(III) up to 1.9 mm/s off, most of all where the measured one is near zero. These runs use the DFT code's usual PAW data, as the ground state did."}, "notes": ["The hyperfine field rests on the calculated magnetic order, leaves out its orbital and dipolar parts, which can be as large, and isn't given as a value. It has hardly been tested at this nucleus, and may be several times off.", "Spin–orbit coupling is left out, which can move the gradients at and beside Au. In our tests it moved some heavy elements' by next to nothing, and Bi's in Bi₂Se₃ by over half.", "The gradients are those of the magnetic state, whose order, uneven filling of the orbitals or slight distortion can give a site a gradient or an asymmetry that the structure's symmetry forbids.", "The line was fitted to shifts from −1.47 to +2.45 mm/s, so one outside that range may be further off.", "The remaining notes are on the crystal's structure and ground state.", "r²SCAN can give a metal moments that are too large, or that the real one lacks, and can choose the wrong order.", "r²SCAN's large moments on Mn made several metals' volumes over 5% too large in our tests."], "caution": "The crystal's structure or ground state is in some doubt; see the notes after the results.", "structure": {"cell": {"a": 2.98, "c": 10.411}, "sites": [["Mn", "1a", 0, 0, 0], ["Mn", "1d", 0.5, 0.5, 0.5], ["Au", "2g", 0, 0, 0.3184], ["Al", "2h", 0.5, 0.5, 0.1533]], "relaxed_in": "r²SCAN", "starting_structure": "a calculated one from the Open Quantum Materials Database"}, "values": {"sites": {"Au": {"isomer_shift_mm_per_s": null, "quadrupole_splitting_mm_per_s": -0.41, "Vzz_1e21_V_per_m2": -3.84, "asymmetry": 0, "Vzz_axis": "along c", "contact_hyperfine_field_T": null}}}, "ground_state": {"method": "r²SCAN", "program": "dft", "energy_above_hull_meV_per_atom": 99, "magnetic_order": "ferromagnetic", "kind_of_order_is_decided_in_this_method": false}, "notes_on_the_results": {"notes": ["The parameters are for atoms at rest. Velocities are for the γ ray of 77.3 keV. The splitting has the sign of eQVzz, for the ground level's tabulated quadrupole moment Q of +547 mb (Stone, IAEA, INDC(NDS)-0833, 2021).", "At Au the isomer shift comes out as +3.27 mm/s.", "At Au the calculation gives a contact hyperfine field of −150.1 T, counted as positive along the crystal's net spin moment.", "By Löwdin's projections in the DFT code, Au's d orbitals hold 9.64 electrons, and dxy + dx²−y² − (dxz + dyz)/2 − dz² is +0.01, with z along the axis of Vzz. These counts move charge from anions to cations, so they compare only between sites with like neighbours, and to about 0.03 electron. A positive imbalance makes Vzz more positive, but uneven p orbitals, which aren't counted, often outweigh it.", "The isomer shift is against a source in Pt, from the density at the nucleus by a straight line that is fitted to the measured shifts of 12 sites. It misses those by nearly a fifth of their range, so the shift isn't given as a value.", "The remaining notes are on the crystal's structure and ground state.", "The magnetic order is undecided, since the lowest states are too close to rank with confidence."]}, "run_times": {"this_property": ["r²SCAN single point with electric field gradients (6 atoms, 4,332 k-points, spin-polarised): 6.7 min on 4 vCPUs (Intel Xeon).", "r²SCAN single point with electric field gradients on a coarser k-mesh as a check (6 atoms, 1,936 k-points, spin-polarised): 2.1 min on 4 vCPUs (Intel Xeon).", "r²SCAN single point (6 atoms, 1,152 k-points, spin-polarised): 94 s on 4 vCPUs (Intel Xeon).", "Together these used 42 vCPU-minutes."]}}